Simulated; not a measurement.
{"material": "amorphous Si₅₀B₃₉Ge₁₁ oxide", "nominal_atomic_percent": {"B": 13.9, "Ge": 3.92, "O": 64.35, "Si": 17.83}, "how_its_cells_were_made": "The learned potential PET-MAD-S 1.6 cooled 6 melts of about 101 atoms (starting temperature 4000 to 4400 K) at 110 to 120 K/ps, with its pressure corrected to DFT's, to 45% of their starting temperature, and then to 300 K in a few ps. VASP, in r²SCAN+rVV10 without spin, then relaxed each glass's atoms and volume at 0 K. Springs kept the hot anions from pairing. So fast a quench leaves more disorder than a real glass has, and the composition may really crystallise or unmix.", "cell": "Number 2 of 6. One cell's values scatter about the glass's.", "atoms_in_the_cell": {"B": 14, "Ge": 4, "O": 65, "Si": 18}, "structure": {"method": "A learned potential's quench, last relaxed in r²SCAN+rVV10 by our DFT code.", "cubic_cell_side_angstrom": 11.107, "positions_angstrom": {"B": [[0.29, 9.05, 0.59], [2.34, 6.54, 9.43], [7.79, 1.44, 4.83], [0.93, 0.17, 3.09], [4.34, 10.19, 4.61], [6.0, 8.54, 8.73], [5.82, 10.53, 10.04], [7.81, 0.75, 1.65], [5.21, 6.04, 2.28], [0.49, 4.93, 9.46], [2.09, 7.31, 0.48], [9.55, 5.21, 10.78], [4.33, 4.26, 6.27], [3.89, 7.49, 7.89]], "Ge": [[9.41, 7.43, 1.5], [6.69, 5.01, 0.12], [5.57, 2.46, 9.77], [2.4, 3.08, 10.05]], "O": [[6.5, 7.11, 5.43], [0.88, 2.99, 5.06], [9.14, 6.64, 5.69], [8.7, 10.59, 9.25], [3.46, 10.55, 5.61], [10.06, 8.77, 8.6], [7.74, 8.8, 4.23], [1.94, 4.33, 3.04], [2.97, 6.52, 8.25], [3.21, 1.93, 4.72], [7.32, 8.22, 8.91], [1.8, 1.64, 7.09], [10.67, 3.23, 2.76], [2.03, 1.4, 9.82], [4.17, 5.22, 1.86], [10.96, 5.26, 4.4], [10.32, 4.62, 9.82], [6.73, 2.26, 5.12], [10.77, 0.58, 2.89], [1.54, 8.55, 0.36], [1.16, 9.41, 6.24], [4.98, 4.81, 7.34], [5.93, 3.27, 0.35], [2.97, 6.97, 10.57], [4.36, 11.01, 3.5], [5.09, 9.1, 4.76], [8.09, 9.41, 6.82], [6.34, 6.03, 1.44], [7.56, 4.76, 4.89], [1.98, 0.91, 2.62], [4.95, 4.14, 5.06], [9.2, 6.65, 3.03], [0.08, 0.2, 8.56], [1.3, 3.91, 9.01], [2.56, 10.51, 8.13], [10.03, 6.29, 0.34], [7.48, 5.53, 7.41], [8.02, 8.13, 0.73], [6.04, 5.47, 9.71], [5.67, 0.8, 10.11], [10.66, 8.62, 1.66], [8.09, 10.54, 1.61], [6.66, 3.21, 8.64], [1.16, 10.11, 3.76], [2.31, 3.89, 0.49], [3.5, 8.36, 6.95], [6.36, 3.59, 2.89], [6.12, 8.79, 2.45], [5.25, 6.76, 3.39], [8.91, 1.95, 4.23], [4.19, 2.19, 2.22], [3.05, 3.85, 6.44], [0.07, 7.8, 4.45], [7.63, 0.14, 5.12], [8.35, 4.6, 11.07], [5.6, 9.87, 8.87], [4.04, 3.16, 9.45], [1.01, 6.18, 9.55], [6.1, 9.83, 0.05], [6.5, 1.14, 1.76], [5.13, 7.55, 8.44], [10.91, 10.02, 10.86], [8.79, 1.72, 1.64], [1.84, 6.41, 1.47], [9.96, 10.03, 5.1]], "Si": [[10.11, 6.61, 4.39], [6.41, 3.72, 4.52], [7.04, 9.32, 1.28], [6.17, 8.1, 4.03], [10.32, 10.23, 9.38], [2.68, 9.7, 6.73], [2.24, 2.58, 5.84], [1.62, 0.7, 8.39], [9.81, 1.87, 2.89], [0.56, 3.97, 3.8], [3.43, 1.21, 3.3], [5.72, 2.53, 1.88], [2.58, 4.96, 1.7], [7.63, 6.08, 5.86], [8.48, 9.19, 8.34], [0.28, 9.33, 4.88], [8.36, 9.82, 5.28], [6.31, 4.8, 8.23]]}}, "density": {"method": "The volume that VASP's r²SCAN+rVV10 gave after the learned potential's quench.", "known_error": "It was 4% from the measured density (root mean square) in 45 oxide glasses and dense films.", "g_per_cm3": 2.41}, "thermal_conductivity": {"method": "Calculated by the harmonic theory of Allen and Feldman, in r²SCAN+rVV10 without spin, by our plane-wave PAW DFT code. That relaxed the cell's atoms again at its volume, to 0.003 eV/Å, and found its force constants by perturbation theory, at 500 eV and Γ. They were interpolated to 4×4×4 wavevectors, with the long-ranged forces of the Born charges. A mode's diffusivity sums its couplings to the others by the heat flux, and we gave that sum's delta function a Gaussian's standard deviation of 1.7 meV, which is four spacings of the lower half of the modes. The modes have Bose–Einstein statistics, and the structure is frozen at every temperature. Anharmonicity, the long free paths of sound waves, any electrons' heat and a film's interfaces are left out.", "known_error": "It usually reads low, and it failed its check on films. For about 55 bulk oxide glasses at room temperature, it gave a median 0.8 of the measured value, and 0.65 to 1.1 for eight in ten. About a quarter of those were measured as diffusivities, which we multiplied by our own heat capacities. For 19 oxide and nitride films the median was 0.8 too, but that range was 0.5 to 1.6, and it predicted the changes between one laboratory's films no better than assuming none. In–Zn and In–Ga–Zn oxides read 0.45 to 0.75, and no oxide of Hf or Zr could be checked. Other temperatures are nearly unchecked, and the cold values can be much lower still, as Si₃N₄'s was at 100 K.", "at_300_k_w_per_m_k": 0.72, "along_x_y_and_z_at_300_k_w_per_m_k": [0.83, 0.754, 0.577], "by_temperature_w_per_m_k": {"100 K": 0.387, "150 K": 0.516, "200 K": 0.605, "250 K": 0.67, "300 K": 0.72, "400 K": 0.791, "500 K": 0.839, "600 K": 0.873}}, "dielectric_response": {"method": "Perturbation theory in r²SCAN+rVV10 by our DFT code, on a shifted 2×2×2 mesh, with the ions' part from the harmonic modes at Γ. One soft mode can dominate that part in a cell.", "known_error": "These weren't themselves checked against measurements. In 356 oxide cells both constants were a median 2% above those of a method in VASP, whose static constant erred by about 25% against measured oxides. That one was 1.6 to 1.8 times too high for five of nine films with much La or Zr, and only 0.4 to 0.6 of the four highest measured constants, those of Nb₂O₅, SrTa₂O₆, LaLuO₃ and a bismuth borate.", "electronic_dielectric_constant": 2.28, "static_dielectric_constant": 4.1, "mean_born_charges_e": {"B": 2.26, "Ge": 3.2, "O": -1.6, "Si": 3.3}}, "run_times": ["r²SCAN+rVV10 relaxation, perturbation theory with a field and Allen–Feldman sums in our DFT code (101 atoms): 540 s on 16 vCPUs (AMD EPYC)."]}